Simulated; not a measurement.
{"formula": "Hg3AsSe4I", "space_group": "P6_3mc", "property": "phonon spectrum", "method": {"name": "harmonic phonons by finite displacements in r²SCAN+rVV10", "program": "The DFT code for the forces and phonopy 4.13 for the interpolation, with our own scripts for the force constants and sums", "known_error": "In our tests of r²SCAN on insulators without moments, the highest optical frequency at Γ, without any longitudinal shift, was typically 1.3% from the measured one (91 crystals) and the entropy at 298 K 1.2% (62), with nine in ten within about 6 and 4%, but one soft polar mode was 30% too low."}, "notes": ["The force constants are from frozen waves at 4 distinct wavevectors, on a superlattice that is at least 15 Å across.", "The LO–TO splitting is from Born charges and ε∞ found by perturbation theory with r²SCAN.", "The sums over the modes are given whether or not the crystal survives to each temperature, and leave out anharmonicity and thermal expansion.", "An instability between the calculated wavevectors could be missed, as could a weak one to a uniform strain.", "The Debye temperature is that of a Debye spectrum with the same mean frequency, and can lie far from the usual one, which rests on the sound waves.", "The dispersion's lines are in the reciprocal axes of the conventional cell, and run from Γ up to the wave that doubles the primitive cell. A point with * is interpolated, which is least sure for the lowest branches, and can make a real mode imaginary. At ζ = 0 the longitudinal modes have their shift for that direction.", "The values leave out spin–orbit coupling.", "The remaining notes are on the crystal's structure and ground state.", "The gap in r²SCAN+rVV10 is typically 20 to 30% too narrow, by our tests.", "With spin–orbit coupling a gap in r²SCAN+rVV10 is usually too narrow, so it needn't be nearer the real one than the gap without."], "caution": "The crystal's structure or ground state is in some doubt; see the notes after the results.", "structure": {"cell": {"a": 7.75, "c": 9.986}, "sites": [["Hg", "6c", 0.4965, 0.5035, 0], ["As", "2a", 0, 0, 0.011], ["Se", "2b", "1/3", "2/3", 0.1381], ["Se", "6c", 0.1509, 0.8491, 0.3788], ["I", "2b", "1/3", "2/3", 0.7211]], "relaxed_in": "r²SCAN+rVV10", "starting_structure": "a measured one from the Crystallography Open Database"}, "values": {"has_imaginary_modes": false, "highest_frequency_cm-1": 274, "optical_frequencies_at_gamma_cm-1": [23, 23, 24, 24, 26, 27, 31, 31, 43, 47, 47, 49, 49, 54, 54, 57, 58, 58, 68, 74, 74, 75, 75, 80, 80, 88, 97, 135, 135, 135, 135, 142, 142, 161, 165, 167, 167, 168, 168, 176, 176, 177, 177, 190, 192, 235, 235, 236, 236, 273, 274], "frequencies_at_zone_boundary_cm-1": {"A": [18, 18, 18, 18, 26, 26, 26, 26, 27, 27, 29, 29, 47, 47, 47, 47, 57, 57, 57, 57, 71, 71, 74, 74, 74, 74, 77, 77, 97, 97, 135, 135, 135, 135, 142, 142, 163, 163, 167, 167, 167, 167, 176, 176, 176, 176, 193, 193, 236, 236, 236, 236, 274, 274], "M": [19, 19, 24, 25, 27, 28, 31, 31, 33, 37, 44, 45, 47, 48, 50, 54, 56, 57, 59, 61, 67, 68, 71, 73, 74, 77, 80, 81, 86, 87, 139, 140, 143, 144, 144, 144, 164, 165, 165, 166, 172, 173, 178, 180, 181, 182, 183, 184, 235, 235, 244, 246, 266, 267], "L": [22, 22, 24, 24, 29, 29, 29, 29, 34, 34, 45, 45, 46, 46, 52, 52, 58, 58, 61, 61, 66, 66, 73, 73, 75, 75, 79, 79, 87, 87, 139, 139, 144, 144, 144, 144, 164, 164, 166, 166, 172, 172, 179, 179, 181, 181, 184, 184, 235, 235, 245, 245, 267, 267]}, "dispersion_cm-1": {"(ζ, 0, 0)": {"ζ = 0": [0, 0, 0, 23, 24, 24, 25, 26, 27, 31, 31, 43, 47, 47, 49, 49, 54, 54, 57, 58, 61, 68, 74, 75, 75, 80, 80, 80, 88, 97, 135, 135, 135, 142, 142, 148, 161, 165, 167, 167, 168, 168, 176, 176, 177, 182, 190, 192, 235, 235, 236, 243, 273, 274], "ζ = 1/4*": [12, 17, 21, 25, 26, 27, 29, 31, 33, 33, 36, 41, 47, 47, 48, 51, 55, 58, 59, 59, 63, 70, 72, 73, 74, 75, 79, 81, 89, 92, 136, 137, 141, 143, 143, 146, 164, 165, 166, 167, 168, 169, 176, 179, 179, 183, 187, 189, 235, 235, 239, 244, 270, 271], "ζ = 1/2": [19, 19, 24, 25, 27, 28, 31, 31, 33, 37, 44, 45, 47, 48, 50, 54, 56, 57, 59, 61, 67, 68, 71, 73, 74, 77, 80, 81, 86, 87, 139, 140, 143, 144, 144, 144, 164, 165, 165, 166, 172, 173, 178, 180, 181, 182, 183, 184, 235, 235, 244, 246, 266, 267]}, "(ζ, ζ, 0)": {"ζ = 0": [0, 0, 0, 23, 24, 24, 25, 26, 27, 31, 31, 43, 47, 47, 49, 49, 54, 54, 57, 58, 61, 68, 74, 75, 75, 80, 80, 80, 88, 97, 135, 135, 135, 142, 142, 148, 161, 165, 167, 167, 168, 168, 176, 176, 177, 182, 190, 192, 235, 235, 236, 243, 273, 274], "ζ = 1/3*": [18, 18, 19, 25, 29, 30, 30, 36, 36, 38, 44, 47, 47, 49, 53, 53, 58, 58, 61, 61, 63, 65, 74, 74, 76, 77, 77, 78, 86, 86, 141, 141, 143, 145, 145, 145, 162, 162, 170, 170, 171, 174, 175, 177, 180, 180, 185, 185, 236, 236, 245, 245, 265, 266], "ζ = 1/2": [19, 19, 24, 25, 27, 28, 31, 31, 33, 37, 44, 45, 47, 48, 50, 54, 56, 57, 59, 61, 67, 68, 71, 73, 74, 77, 80, 81, 86, 87, 139, 140, 143, 144, 144, 144, 164, 165, 165, 166, 172, 173, 178, 180, 181, 182, 183, 184, 235, 235, 244, 246, 266, 267]}, "(0, 0, ζ)": {"ζ = 0": [0, 0, 0, 23, 23, 24, 24, 26, 27, 31, 31, 43, 47, 47, 49, 49, 54, 54, 58, 58, 65, 68, 74, 74, 75, 75, 80, 81, 97, 99, 135, 135, 135, 135, 142, 142, 161, 165, 167, 167, 168, 168, 176, 176, 177, 177, 190, 195, 235, 235, 236, 236, 273, 274], "ζ = 1/4*": [10, 10, 15, 23, 23, 24, 24, 26, 27, 29, 29, 39, 47, 47, 48, 48, 55, 55, 58, 58, 67, 69, 74, 74, 75, 75, 79, 79, 97, 98, 135, 135, 135, 135, 142, 142, 162, 164, 167, 167, 168, 168, 176, 176, 177, 177, 191, 195, 235, 235, 236, 236, 273, 274], "ζ = 1/2": [18, 18, 18, 18, 26, 26, 26, 26, 27, 27, 29, 29, 47, 47, 47, 47, 57, 57, 57, 57, 71, 71, 74, 74, 74, 74, 77, 77, 97, 97, 135, 135, 135, 135, 142, 142, 163, 163, 167, 167, 167, 167, 176, 176, 176, 176, 193, 193, 236, 236, 236, 236, 274, 274]}}, "density_of_states": {"bin_width_cm-1": 20, "percent_of_modes": [2, 17, 16, 16, 4, 0, 3, 8, 15, 7, 0, 4, 3, 4]}, "mean_frequency_cm-1": 111, "mean_frequency_by_element_cm-1": {"Hg": 60, "As": 166, "Se": 146, "I": 67}, "debye_temperature_of_the_mean_frequency_K": 212, "widest_gap_cm-1": 40, "branch_groups": [{"branches": 30, "range_cm-1": [0, 99], "kinetic_energy_percent": {"Hg": 51, "Se": 20, "I": 20}}, {"branches": 6, "range_cm-1": [135, 148], "kinetic_energy_percent": {"Se": 86, "Hg": 12}}, {"branches": 12, "range_cm-1": [161, 195], "kinetic_energy_percent": {"Se": 83, "Hg": 15}}, {"branches": 4, "range_cm-1": [235, 246], "kinetic_energy_percent": {"As": 53, "Se": 46}}, {"branches": 2, "range_cm-1": [265, 274], "kinetic_energy_percent": {"As": 53, "Se": 47}}], "zero_point_energy_meV_per_atom": 20.6, "vibrational_free_energy_meV_per_atom": {"50 K": 18, "100 K": 9, "200 K": -24, "298 K": -68, "600 K": -246, "1000 K": -543}, "vibrational_entropy_J_per_K_mol_atoms": {"50 K": 11.7, "100 K": 23.1, "200 K": 38.2, "298 K": 47.6, "600 K": 64.8, "1000 K": 77.4}, "isochoric_heat_capacity_J_per_K_mol_atoms": {"50 K": 13.3, "100 K": 19.6, "200 K": 23.2, "298 K": 24.1, "600 K": 24.7, "1000 K": 24.9}, "isochoric_specific_heat_at_298_K_J_per_g_K": 0.194, "mean_on_site_force_constant_N_per_m": {"Hg": 70, "As": 158, "Se": 116, "I": 37}, "rms_displacement_along_one_axis_at_298_K_Å": {"Hg": 0.178, "As": 0.131, "Se": 0.137, "I": 0.143}, "rms_displacement_along_one_axis_at_0_K_Å": {"Hg": 0.047, "As": 0.047, "Se": 0.046, "I": 0.047}, "rms_displacement_by_axis_at_298_K_Å": {"Hg": {"c": 0.23, "perpendicular to c": 0.146}, "As": {"c": 0.142, "perpendicular to c": 0.125}, "Se": {"c": 0.155, "perpendicular to c": 0.127}, "I": {"c": 0.134, "perpendicular to c": 0.148}}}, "ground_state": {"method": "r²SCAN+rVV10", "program": "dft", "energy_above_hull_meV_per_atom": 0, "magnetic_order": "none"}, "notes_on_the_results": {"notes": ["The optical frequencies at Γ are without the shift of the longitudinal modes, which takes none above the highest.", "The zone's boundary is listed only where a wave doubles the cell. The softest mode there has 67% of its kinetic energy on Hg and 20% on Se, and moves the atoms mostly perpendicular to c. Hg moves furthest.", "The remaining notes are on the crystal's structure and ground state.", "The ground state's band edges weren't searched for again with spin–orbit coupling, so its gap with that may be too wide."]}, "run_times": {"this_property": ["r²SCAN+rVV10 single point (18 atoms, 4×4×4 k-mesh): 49 s on 4 vCPUs (AMD EPYC).", "r²SCAN+rVV10 single point, 53 runs: from 23 s (18 atoms, 4×4×4 k-mesh) to 86 s (36 atoms, 32 k-points) on 16 vCPUs (AMD EPYC), summing to 45 min.", "r²SCAN DFPT permittivity and Born charges with their ground state (18 atoms, 48 k-points, 100-point k-mesh for the density and further k-points of its own for the field's response): 2.0 min on 16 vCPUs (AMD EPYC).", "phonopy, phonon spectrum and thermal properties from given force constants (18 atoms): 3 s on 4 vCPUs (AMD EPYC).", "phonopy, phonon density of states from given force constants (18 atoms): 2 s on 4 vCPUs (AMD EPYC).", "phonopy, phonon dispersion from given force constants (18 atoms): 2 s on 4 vCPUs (AMD EPYC).", "Together these used 13 vCPU-hours."]}}